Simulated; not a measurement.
{"formula": "Rb2SiSe4", "space_group": "C2/m", "property": "orbital make-up of the electronic states", "method": {"name": "r²SCAN+rVV10, with Löwdin's projections of the states", "program": "our DFT code", "known_error": "In our tests on 61 crystals, our DFT code and VASP agreed within 0.05 eV on a centre and 1 point on a share nine times in ten, but another choice of orbitals often changes a share by 10 to 60% of itself, and typically moves a centre by 0.1 eV, or by 0.3 for an early metal's d and 0.7 for a metal's p."}, "notes": ["Our DFT code projects the states on free atoms' orbitals, made orthogonal by Löwdin's method, and our own script averages over energy, so counts and shares are approximate.", "A shell's centre is the mean energy of the middle 80% of its filled states, over all its element's atoms, and its marks are the means around their 10% and 90% points. Its count includes its share of the bonds, so a formally empty shell has one too.", "Energies are from the valence-band top, and states are counted down to −17 eV. A shell may have gaps between its marks, so its centre is a mean and needn't be a level. Weight in a distant band can pull a mark far out, and the centre too.", "The shares of the highest filled and the lowest empty state are means over any states that are degenerate with them. Those within 0.3 eV can differ, since a flatter band nearby can outweigh that state.", "The rest of the states lies in shells that aren't named, such as most elements' outer s, or in no orbital, as between the atoms. Most metals' empty p shells aren't projected on, so their neighbours' counts and shares take in part of that weight.", "These states are calculated without spin–orbit coupling, which would split Rb 4p and Se 4p.", "The remaining notes are on the crystal's structure and ground state.", "The gap in r²SCAN+rVV10 is typically 20 to 30% too narrow, by our tests."], "values": {"filled_shells": {"Rb 4p": {"electrons_per_atom": 6.0, "centre_eV": -10.39, "lower_mark_eV": -10.5, "upper_mark_eV": -10.3}, "Si 3p": {"electrons_per_atom": 2.3, "centre_eV": null, "lower_mark_eV": null, "upper_mark_eV": -2.1}, "Se 4p": {"electrons_per_atom": 4.6, "centre_eV": -1.94, "lower_mark_eV": -5.2, "upper_mark_eV": -0.4}}, "shares_within_0.3_eV_of_the_valence_band_top_percent": {"Se 4p": 96, "Si 3p": 1, "the rest": 3}, "shares_within_0.3_eV_of_the_conduction_band_bottom_percent": {"Se 4p": 79, "Si 3p": 2, "the rest": 19}, "shares_of_the_highest_filled_state_percent": {"Se 4p": 99, "the rest": 1}, "shares_of_the_lowest_empty_state_percent": {"Se 4p": 72, "Si 3p": 2, "the rest": 26}}, "structure": {"cell": {"a": 14.696, "b": 7.4, "c": 9.71, "beta": 121.95}, "sites": [["Rb", "4i", 0.0921, 0, 0.354], ["Rb", "4i", 0.3427, 0, 0.2122], ["Si", "4i", 0.3401, 0, 0.7907], ["Se", "4i", 0.1784, 0, 0.7576], ["Se", "4i", 0.3738, 0, 0.5951], ["Se", "8j", 0.0921, 0.2506, 0.0398]], "relaxed_in": "r²SCAN+rVV10", "starting_structure": "a calculated one, made by putting other elements into a structure from the Materials Project or the Crystallography Open Database and relaxing it with the learned potential PET-OMat"}, "ground_state": {"method": "r²SCAN+rVV10", "program": "our DFT code", "energy_above_hull_meV_per_atom": 0, "magnetic_order": "none"}, "notes_on_the_results": {"notes": ["Part of Si 3p lies far down, among the s bands, which pull its lower mark down to −12.6 eV, and can pull its centre too, which comes out at −5.75 eV, so neither is given as a value.", "The highest energy at which Rb 4p holds most of the states is −10.25 eV, and the next band begins 3.05 eV above that."]}, "run_times": {"this_property": ["Our DFT code, r²SCAN+rVV10 single point with density of states (14 atoms, 5×5×5 k-mesh, 10×10×10 k-mesh for the density of states): 2.0 min on 16 vCPUs (Intel Xeon)."]}}